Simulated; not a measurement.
{"formula": "Zr8Si", "space_group": "I4/mmm", "property": "optical response and colour of a metal", "method": {"name": "r²SCAN", "program": "dft", "known_error": "In our tests on 21 metals, its reflectance near 633 nm missed the measured one by 4 percentage points in the median, but by 19 to 28 in copper, TiN and AuAl₂, and in an earlier test by 38 in VN."}, "notes": ["The spectrum is that of independent particles, without local fields or spin–orbit coupling. The free electrons' damping isn't calculated, but taken as 0.1 eV. The transitions between bands are smeared by 0.1 eV, and their lifetimes, which would smooth peaks and dips, are left out.", "A reflectance is a flat surface's at normal incidence, and the colour is that of its mirror reflection in daylight. They and ε are means over polarisations. The film is free-standing and has that mean ε, and the sunlight is AM1.5G. The sphere is far smaller than the wavelength, and a value for a range is a mean over photon energy.", "The lowest plasmon is taken as the first energy at which ε₁ rises through zero with an ε₂ under 2, or under 5 if that zero is sharp. The strongest peak of energy loss can lie far higher. Over 8 eV ε₁ often grazes zero, so the plasmon can be many eV wide, and another zero could have counted. Its energy hasn't been tested against measurement."], "values": {"unscreened_plasma_energy_of_free_electrons_eV": 3.06, "least_unscreened_plasma_energy_over_polarisations_eV": 3.0, "polarisation_of_plasmon_and_onset": "none, as they are those of the mean ε", "lowest_plasmon_eV": 16.59, "interband_onset_eV": null, "reflectance_percent": {"450 nm": 54, "550 nm": 57, "633 nm": 60, "650 nm": 62}, "permittivity_at_633_nm": {"ε1": -6.5, "ε2": 20}, "interband_ε2": {"0.5 eV": 131, "0.75 eV": 75, "1 eV": 52, "1.25 eV": 37, "1.5 eV": 30, "2 eV": 19, "3 eV": 16, "5 eV": 8.7}, "plasmonic_quality_−ε1/ε2_at_633_nm": 0.32, "colour_CIELAB": {"L*": 80, "a*": 1, "b*": 2, "C*": 2}, "sunlight_absorbed_by_an_opaque_piece_percent": 36, "daylight_through_a_10_nm_film_percent": 22, "width_of_hyperbolic_range_eV": 0.0, "absorption_of_a_small_sphere_in_water_um2_per_um3": {"400 to 700 nm": 14, "700 to 1350 nm": 4.1}, "mean_interband_ε2_from_800_to_2500_nm": 59}, "structure": {"cell": {"a": 9.577, "c": 4.268}, "sites": [["Zr", "8h", 0.3422, 0.3422, 0], ["Zr", "8i", 0.3279, 0, 0], ["Si", "2a", 0, 0, 0]], "relaxed_in": "r²SCAN", "starting_structure": "a calculated one from the Alexandria database"}, "ground_state": {"method": "r²SCAN", "program": "dft", "energy_above_hull_meV_per_atom": 140, "magnetic_order": "none"}, "notes_on_the_results": {"notes": ["The free electrons' plasma energy is 3.06 eV (3.1 across c and 3.0 along c). With the transitions between bands, the lowest plasmon lies at 16.59 eV, where the mean ε₁ rises through zero and ε₂, with the free electrons' part, is 0.39.", "The mean ε₂ of the transitions between bands is already over 1 at 0.3 eV, the lowest energy that is looked at, so no onset is given. A clear window, in which it stays under 1 just above the plasmon, is looked for only where the plasmon lies under 5 eV.", "At 633 nm, depending on the polarisation, it reflects 63% across c and 55% along c, a contrast of 9 points by the unrounded values.", "The absorption of a small sphere of it in water has no strong, clear peak between 0.5 and 5 eV, but rises to 60 μm² per μm³ by 5 eV. The sphere's plasmon needs ε₁ near −3.5 and a small ε₂.", "From 2.04 eV to 2.32 eV, ε₁ is negative for one polarisation and positive for another, and that is the widest of several such stretches. But to count as hyperbolic it has to be larger in size than ε₂ in both, and no such range is 0.05 eV wide. Within that stretch it comes nearest at 2.16 eV, where ε is −5.4 + 20i across c and 1.8 + 20i along c."]}, "run_times": {"this_property": ["r²SCAN single point with independent-particle optics (9 atoms, 320 k-points, 96 empty bands): 32 min on 4 vCPUs (AMD EPYC)."]}}